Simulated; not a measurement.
{"formula": "Ta5NbC6", "space_group": "C2/m", "property": "optical response and colour of a metal", "method": {"name": "r²SCAN", "program": "dft", "known_error": "In our tests on 21 metals, its reflectance near 633 nm missed the measured one by 4 percentage points in the median, but by 19 to 28 in copper, TiN and AuAl₂, and in an earlier test by 38 in VN."}, "notes": ["The spectrum is that of independent particles, without local fields or spin–orbit coupling. The free electrons' damping isn't calculated, but taken as 0.1 eV. The transitions between bands are smeared by 0.1 eV, and their lifetimes, which would smooth peaks and dips, are left out.", "A reflectance is a flat surface's at normal incidence, and the colour is that of its mirror reflection in daylight. They and ε are means over polarisations. The film is free-standing and has that mean ε, and the sunlight is AM1.5G. The sphere is far smaller than the wavelength, and a value for a range is a mean over photon energy. The dip is the lowest clear local minimum from 390 to 750 nm, and its place is only rough.", "The lowest plasmon is taken as the first energy at which ε₁ rises through zero with an ε₂ under 2, or under 5 if that zero is sharp. The strongest peak of energy loss can lie far higher. Over 8 eV ε₁ often grazes zero, so the plasmon can be many eV wide, and another zero could have counted. Its energy hasn't been tested against measurement."], "values": {"unscreened_plasma_energy_of_free_electrons_eV": 7.26, "least_unscreened_plasma_energy_over_polarisations_eV": 7.16, "polarisation_of_plasmon_and_onset": "none, as they are those of the mean ε", "lowest_plasmon_eV": 18.27, "interband_onset_eV": null, "reflectance_percent": {"450 nm": 30, "550 nm": 55, "633 nm": 65, "650 nm": 67}, "permittivity_at_633_nm": {"ε1": -8.4, "ε2": 9.2}, "dip_in_reflectance": {"wavelength_nm": 410, "reflectance_percent": 28}, "interband_ε2": {"0.5 eV": 46, "0.75 eV": 19, "1 eV": 13, "1.25 eV": 12, "1.5 eV": 9.7, "2 eV": 8.4, "3 eV": 6.1, "5 eV": 14}, "plasmonic_quality_−ε1/ε2_at_633_nm": 0.91, "colour_CIELAB": {"L*": 79, "a*": 1, "b*": 26, "C*": 27}, "sunlight_absorbed_by_an_opaque_piece_percent": 31, "daylight_through_a_10_nm_film_percent": 46, "width_of_hyperbolic_range_eV": 0.0, "absorption_of_a_small_sphere_in_water_um2_per_um3": {"400 to 700 nm": 28, "700 to 1350 nm": 3.7}, "mean_interband_ε2_from_800_to_2500_nm": 17}, "structure": {"cell": {"a": 5.469, "b": 9.472, "c": 5.471, "beta": 109.49}, "sites": [["Ta", "2a", 0, 0, 0], ["Ta", "4g", 0, 0.3347, 0], ["Ta", "4h", 0, 0.1659, 0.5], ["Nb", "2d", 0, 0.5, 0.5], ["C", "4i", 0.2479, 0, 0.7518], ["C", "8j", 0.2481, 0.1683, 0.2485]], "relaxed_in": "r²SCAN", "starting_structure": "a calculated one from the Alexandria database"}, "ground_state": {"method": "r²SCAN", "program": "dft", "energy_above_hull_meV_per_atom": 5, "magnetic_order": "none"}, "notes_on_the_results": {"notes": ["The DFT code found the electrons' ground state again for the spectrum, with its own PAW datasets, at the structure that an earlier build had relaxed. The spectrum's ε₁ includes, at each photon energy, the part from the empty bands above those that are summed, and from the atoms' cores where their datasets allow that.", "The free electrons' plasma energy is 7.26 eV (7.4 at 26° from a, 7.2 along b and 7.2 at 46° from c). The mean ε₁ first rises through zero at 2.63 eV, but with an ε₂ of 6.1 that is too damped to count as a plasmon. The lowest zero that is sharp, or has little loss, is the plasmon at 18.27 eV.", "Up to 8 eV, the mean ε₂ of the transitions between bands has a local peak of 17 at 4.7 eV. It is already over 1 at 0.3 eV, the lowest energy that is looked at, so no onset is given. A clear window, in which it stays under 1 just above the plasmon, is looked for only where the plasmon lies under 5 eV.", "Between 0.5 and 5 eV, a small sphere of it in water absorbs with its most prominent peak at 2.46 eV, where its cross-section for each volume is 39 μm² per μm³ and ε is −2.1 + 6.3i. The sphere's plasmon needs ε₁ near −3.5 and a small ε₂.", "From 6.35 eV to 6.43 eV, ε₁ is negative for one polarisation and positive for another, and that is the widest of several such stretches. But to count as hyperbolic it has to be larger in size than ε₂ in both, and no such range is 0.05 eV wide. Within that stretch it comes nearest at 6.40 eV, where ε is −0.08 + 8.9i along b and 0.06 + 9.0i at 28° from c."]}, "run_times": {"this_property": ["r²SCAN single point with independent-particle optics (12 atoms, 8×8×8 k-mesh, 78 empty bands, k·p interpolation between the k-points): 60 s on 16 vCPUs (Intel Xeon)."]}}